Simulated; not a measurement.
{"formula": "HfZr5N6", "space_group": "C2/m", "property": "surface energy and work function", "of": {"face": "(0 1 0)", "termination": "Zr2N2, with HfZrN2 at 1.61 Å beneath it as cut"}, "method": {"name": "r²SCAN on a slab", "program": "dft", "known_error": "In our r²SCAN tests, work functions were 0.2 eV too low on average and up to 0.7 (37 faces of 16 crystals), and five elements' mean surface energies within 21% of measurement; compounds' are untested."}, "notes": ["The surface stress is rough: in our test on one face of a metal, it went from 0.8 to 1.9 N/m with the mesh and the thickness.", "The slab is bare and stoichiometric. A learned potential (PET-OMat) chose its cut and starting positions, from which r²SCAN relaxed it. A reconstruction may have been missed, and no other thickness was tried.", "The values leave out spin–orbit coupling."], "values": {"surface_energy_J_per_m2": 2.75, "work_function_eV": 2.87, "tensile_surface_stress_averaged_over_directions_N_per_m": 1.4, "outer_atoms_move_out_from_slab_middle_A": {"N": -0.09, "Zr": -0.13}}, "structure": {"cell": {"a": 5.607, "b": 9.709, "c": 5.603, "beta": 109.46}, "sites": [["Hf", "2a", 0, 0, 0], ["Zr", "2d", 0, 0.5, 0.5], ["Zr", "4g", 0, 0.3328, 0], ["Zr", "4h", 0, 0.1677, 0.5], ["N", "4i", 0.2456, 0, 0.7536], ["N", "8j", 0.2458, 0.1638, 0.246]], "relaxed_in": "r²SCAN", "starting_structure": "a calculated one from the Alexandria database", "slab": {"atoms": 36, "thickness_A": 14.6, "surface_cell": {"a": 5.6, "b": 5.61, "gamma": 109.5}}}, "ground_state": {"method": "r²SCAN", "program": "dft", "energy_above_hull_meV_per_atom": 27, "magnetic_order": "none"}, "notes_on_the_results": {"notes": ["The cut breaks 33.8 Zr–Zr (3.23 Å), 27.0 Zr–N (2.29 to 2.32 Å) and 6.8 Hf–Zr (3.23 Å) bonds per nm², for the two new faces together."]}, "run_times": {"this_property": ["The learned potential PET-OMat, first guess at the structure, which DFT may not use (12 atoms): 10 s on 4 vCPUs (AMD EPYC).", "The learned potential PET-OMat, screening and relaxations of candidate slabs, 3 runs (at most 112 atoms): from 21 s (1 face) to 3.3 min (17 faces) on 16 vCPUs, summing to 4.1 min.", "r²SCAN relaxation in a fixed cell, 3 runs (cell with vacuum): from 51 s (36 atoms, 49 k-points, 6 steps) to 71 s (60 atoms, 20 k-points, 8 steps) on 16 vCPUs, summing to 2.9 min.", "r²SCAN single point, 2 runs: 5.4 min (12 atoms, 1,566 k-points) and 13 min (60 atoms, 54 k-points, cell with vacuum) on 4 vCPUs.", "r²SCAN single point, 4 runs: from 38 s (36 atoms, 100 k-points, cell with vacuum) to 58 s (12 atoms, 1,400 k-points) on 16 vCPUs, summing to 3.1 min.", "Together these used 3.9 vCPU-hours.", "These runs were for 3 cuts of its faces together."]}}